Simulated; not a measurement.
{"formula": "MgPtZn", "space_group": "Amm2", "property": "electric field gradients and quadrupole couplings", "method": {"name": "r²SCAN", "program": "dft", "known_error": "These runs use's own PAW data, which differ from the ground state's."}, "notes": ["The gradients are for atoms at rest. Vzz is the tensor's principal value of largest size. A coupling is the size of eQVzz/h, for the isotope's tabulated quadrupole moment Q (Stone, IAEA, INDC(NDS)-0833, 2021). A site's number counts its element's sites in the structure's order.", "Spin–orbit coupling is left out, which can move the gradients at and beside Pt. In our tests it moved some heavy elements' by next to nothing, and Bi's in Bi₂Se₃ by over half."], "caution": "Some of these results are doubtful; see the notes after them.", "structure": {"cell": {"a": 4.07, "b": 3.627, "c": 12.377}, "sites": [["Mg", "2a", 0, 0, 0], ["Mg", "2b", 0.5, 0, 0.1826], ["Pt", "2a", 0, 0, 0.33], ["Pt", "2b", 0.5, 0, 0.5193], ["Zn", "2a", 0, 0, 0.6732], ["Zn", "2b", 0.5, 0, 0.8563]], "relaxed_in": "r²SCAN", "starting_structure": "a calculated one from the Open Quantum Materials Database"}, "values": {"sites": {"Mg1": {"Vzz_1e21_V_per_m2": 1.18, "asymmetry": 0.16, "isotope": "25Mg", "quadrupole_coupling_size_MHz": 5.7, "highest_NQR_line_MHz": 1.7}, "Mg2": {"Vzz_1e21_V_per_m2": -0.79, "asymmetry": 0.98, "isotope": "25Mg", "quadrupole_coupling_size_MHz": 3.78, "highest_NQR_line_MHz": 1.0}, "Pt1": {"Vzz_1e21_V_per_m2": -10.3, "asymmetry": 0.93, "Vzz_axis": "along c"}, "Pt2": {"Vzz_1e21_V_per_m2": -12.1, "asymmetry": 0.8, "Vzz_axis": "along c"}, "Zn1": {"Vzz_1e21_V_per_m2": -2.91, "asymmetry": 0.01, "isotope": "67Zn", "quadrupole_coupling_size_MHz": 8.58, "highest_NQR_line_MHz": 2.57}, "Zn2": {"Vzz_1e21_V_per_m2": 3.61, "asymmetry": 0.33, "isotope": "67Zn", "quadrupole_coupling_size_MHz": 10.6, "highest_NQR_line_MHz": 3.13}}}, "ground_state": {"method": "r²SCAN", "program": "dft", "energy_above_hull_meV_per_atom": 49, "magnetic_order": "none"}, "notes_on_the_results": {"notes": ["By Löwdin's projections in the DFT code, Pt1's d orbitals hold 9.41 electrons, and dxy + dx²−y² − (dxz + dyz)/2 − dz² is +0.01, with z along the axis of Vzz; Pt2's d orbitals hold 9.44 electrons, and dxy + dx²−y² − (dxz + dyz)/2 − dz² is +0.05, with z along the axis of Vzz. These counts move charge from anions to cations, so they compare only between sites with like neighbours, and to about 0.03 electron. A positive imbalance makes Vzz more positive, but uneven p orbitals, which aren't counted, often outweigh it.", "The gradient at Pt1 and Pt2 is what is left of large parts that cancel.", "At Mg1, Mg2, Zn1 and Zn2, a coarser mesh of k-points may change the gradient by up to a quarter, or by 0.04 × 10²¹ V/m² where it is small.", "We haven't compared a gradient at Pt1 and Pt2 with measurement, so the known error doesn't cover it.", "Where the asymmetry is near 1, Vzz's sign and axis say little.", "The remaining notes are on the crystal's structure and ground state.", "The crystal lies 49 meV per atom above another structure of this formula, one built by analogy with a form of MgCoZn, in space group Imma."]}, "run_times": {"this_property": ["r²SCAN single point with electric field gradients (6 atoms, 4,500 k-points): 69 s on 4 vCPUs (Intel Xeon).", "r²SCAN single point with electric field gradients on a coarser k-mesh as a check (6 atoms, 2,112 k-points): 68 s on 4 vCPUs (Intel Xeon).", "r²SCAN single point (6 atoms, 972 k-points): 56 s on 4 vCPUs (Intel Xeon).", "Together these used 13 vCPU-minutes."]}}